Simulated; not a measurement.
{"subject": "InP with Y on 1.56% of the In sites (3.1×10²⁰ cm⁻³)", "series": ["Dopants on 1.56% of the In sites of InP (3.1×10²⁰ cm⁻³)", "Y on In in InP"], "host": {"name": "InP", "space_group": "F-43m", "conventional_vectors_ang": {"a": [5.886, 0.0, 0.0], "b": [0.0, 5.886, 0.0], "c": [0.0, 0.0, 5.886]}, "about": "Its lattice was relaxed beforehand in our DFT code, with r²SCAN+rVV10.", "conduction_edge_at": "Γ", "valence_edge_at": "Γ"}, "cell": {"about": "One neutral dopant in a periodic cell with the undoped lattice, so the dopants form an ordered array, all of them substitutional, with no pairs, clusters or compensating defects. It doesn't show whether so much can be dissolved, or how much of it would be active in a real sample. In particular, one neutral dopant can't form a negative DX centre by taking another's electron.", "formula": "In63P64Y", "nearest_dopants_apart_ang": 16.6, "vectors_ang": [[0.0, 11.771, 11.771], [11.771, 0.0, 11.771], [11.771, 11.771, 0.0]]}, "structure": {"method": "r²SCAN in VASP 6.6.1 (our patched build), on a k-mesh of 3×3×3, through Γ, with our own optimiser. PBEsol first relaxed 6 starts with no symmetry in a cell of 64 atoms: the dopant on its site, with its neighbours moved out or in, with a bond broken in either of two ways, and shaken. r²SCAN then relaxed the lowest few there, each with the symmetry that it nearly had, and the best once more with no symmetry and a bond stretched. The lowest, and up to three others that might be lower at this concentration, were then relaxed in this cell. A form with less symmetry is taken only if it's lower by about 0.03 eV. In r²SCAN, a dopant whose valence differs from the replaced atom's began with a moment, and unless one is given lost it, or was lower without it. A hybrid's own relaxation, which wasn't run, might trap a carrier that this leaves free.", "site": "In site, beside 4 P", "point_group": "-43m", "keeps_the_site's_symmetry": true, "dopant's_move_ang": 0.0, "bonds_ang": ["P 2.673", "P 2.673", "P 2.673", "P 2.673"], "the_replaced_atom's_bonds_ang": ["P 2.549", "P 2.549", "P 2.549", "P 2.549"], "atoms_near_the_dopant_ang": ["Y 0.000 0.000 0.000", "P 1.543 -1.543 -1.543", "P -1.543 1.543 -1.543", "P -1.543 -1.543 1.543", "P 1.544 1.544 1.543", "In 2.968 2.968 0.005", "In -2.968 -2.968 0.005", "In 2.968 0.005 2.968", "In -0.005 -2.968 2.969", "In -2.968 0.005 -2.968", "In -0.005 2.968 -2.968", "In 0.005 2.968 2.969", "In -2.968 -0.005 2.969", "In -2.968 2.968 -0.005", "In 0.005 -2.968 -2.968", "In 2.968 -0.005 -2.968", "In 2.968 -2.968 -0.005"]}, "lattice_strain": {"method": "r²SCAN in VASP 6.6.1 (our patched build): the doped cell's stress, less the undoped cell's and corrected for the plane waves' cutoff and the forces left on its atoms, over the host's stiffness. This is the strain that would free the cell, to first order, averaged over the dopant's orientations. It includes the free carriers' own effect. The bands below are at the undoped lattice, and the gap's further change is the undoped host's under this strain, in r²SCAN.", "known_error": "Against measured lattices, for 17 dopants in Si, Ge, diamond, GaAs, GaSb and two oxides, the median error in the strain over the dopants' density was 0.25 Å³, or 9%, with every sign right, which passed our check. In those oxides, Nb's in SrTiO₃ was 1% too large, and Sn's in In₂O₃ 37% too small. It has no layered host.", "mean_linear_strain_percent": 0.113, "linear_strain_over_the_dopants'_density_ang3": 3.69, "gap's_further_change_eV": -0.02}, "bands": {"method": "Each method is a self-consistent run in VASP 6.6.1 (our patched build) on the structure above, with a Gaussian smearing of 0.08 eV and no spin–orbit coupling. Our own script unfolds its orbitals by projecting them on the host's Bloch states. A doped cell's band edge is where most of the weight of the host's edge state has gone, so the dopant's own states may lie in the gap beyond it. Where the dopant splits degenerate states, an edge or valley is the mean of those that fold onto one k-point of the cell. Changes are from the same cell with no dopant, and an edge's own shift is against the mean potential at the cores of the host's atoms beyond the dopant's neighbours. A share on an atom is that of the weight within all the atoms' spheres. Carriers count as free where over half of their orbital (or 35%, if that gives a whole number of them) lies on the host's few states nearest the edge, or nearly all on its nearest dozen, and the edge itself holds some. Two filled orbitals that share one such state evenly count as one. The plane waves reach 330 eV, with the PAW files In_d_GW, P_GW and Y_sv. The array folds host states near the conduction edge onto each other, and the dopant's self-consistent potential mixes them. The scattering potential is the root-mean-square matrix element between those that first become nearly level, about 0.88 eV from the edge and 0.93 Å⁻¹ apart, times the cell's volume. Where a second band is nearly level at the same wavevector, the mean includes the element with it too, which may be zero by symmetry. In the Born approximation the rate of scattering between them goes as its square. It isn't a mobility, and says nothing of scattering between other states. It's left out where the dopant mixes them strongly with further levels. Levels are from the doped cell's valence edge, and their ranges are over the k-points that were run. The dopant's own are the states with over a quarter of their weight on it, within the energies that were looked at.", "known_error": "For 11 isovalent dopants in tetrahedral hosts and In₂O₃, HSE06's change of gap, with the lattice free, always had the measured sign, and a median error of 0.02 eV, or 18% (15 to 34% in the meta-GGAs). It missed our check on the differences between one host's dopants. In our tests on F in ZnO and Al in Si, a cutoff of 620 eV with finer grids moved the meta-GGAs' change of gap, Fermi level and mass by at most 1%. For Al in 54 atoms of Si, a finer k-mesh moved HSE06's by 3%, 1% and under 1%. The array's shape matters. For 147 dopants in two shapes of cell, scaled to one concentration, r²SCAN's change of gap differed by a median of 0.012 eV (28% of it), and for one in ten by over 0.04 eV, or more than its own size. ", "r²SCAN, a meta-GGA": {"k_mesh": "3×3×3, through Γ", "spin": "It was run without spin.", "outcome": "It gives no free carriers.", "gap_change_eV": 0.056, "conduction_edge": {"shift_eV": 0.028, "weight_kept_percent": 97, "on_the_dopant_percent": 0.1}, "valence_edge": {"shift_eV": -0.028, "weight_kept_percent": 98, "on_the_dopant_percent": 0.9}, "gap_between_the_cell's_filled_and_empty_bands_at_the_k_points_run_eV": 1.132, "conduction_band_at_the_level_that_one_electron_for_each_dopant_would_reach": {"slope_over_the_undoped_band's": 0.99, "at_each_pair_of_k_points": [0.98, 0.98, 1.0, 0.99], "with_only_the_seven_nearest_put_down_to_the_array": 0.99, "with_the_array's_own_slowing": 0.98, "weight_kept_percent": 95, "on_the_dopant_percent": 0.8, "mostly_in_its_shell": "d", "on_the_replaced_atom_when_undoped_percent": 0.9}, "scattering_potential_for_electrons_eV_ang3": 82.0, "dopant's_own_levels": [{"shell": "d", "lies": "in the conduction band", "mean_eV": 2.46, "range_eV": [2.24, 2.59], "filled_percent": 0, "on_the_dopant_percent": 33}], "energies_looked_at_eV": [-1.0, 3.4]}, "TASK, a meta-GGA made for band gaps": {"k_mesh": "3×3×3, through Γ", "spin": "It was run without spin.", "outcome": "It gives no free carriers.", "gap_change_eV": 0.053, "conduction_edge": {"shift_eV": 0.025, "weight_kept_percent": 97, "on_the_dopant_percent": 0.1}, "valence_edge": {"shift_eV": -0.028, "weight_kept_percent": 98, "on_the_dopant_percent": 0.8}, "gap_between_the_cell's_filled_and_empty_bands_at_the_k_points_run_eV": 1.867, "conduction_band_at_the_level_that_one_electron_for_each_dopant_would_reach": {"slope_over_the_undoped_band's": 0.99, "at_each_pair_of_k_points": [0.98, 0.98, 1.0, 0.99], "with_only_the_seven_nearest_put_down_to_the_array": 0.99, "with_the_array's_own_slowing": 0.98, "weight_kept_percent": 95, "on_the_dopant_percent": 0.6, "mostly_in_its_shell": "d", "on_the_replaced_atom_when_undoped_percent": 0.8}, "scattering_potential_for_electrons_eV_ang3": 83.0, "dopant's_own_levels": [{"shell": "d", "lies": "in the conduction band", "mean_eV": 3.02, "range_eV": [2.78, 3.08], "filled_percent": 0, "on_the_dopant_percent": 38}], "energies_looked_at_eV": [-1.1, 3.9]}, "LAK, a meta-GGA made for gaps and bonding": {"k_mesh": "3×3×3, through Γ", "spin": "It was run without spin.", "outcome": "It gives no free carriers.", "gap_change_eV": 0.052, "conduction_edge": {"shift_eV": 0.025, "weight_kept_percent": 98, "on_the_dopant_percent": 0.1}, "valence_edge": {"shift_eV": -0.027, "weight_kept_percent": 98, "on_the_dopant_percent": 0.8}, "gap_between_the_cell's_filled_and_empty_bands_at_the_k_points_run_eV": 1.651, "conduction_band_at_the_level_that_one_electron_for_each_dopant_would_reach": {"slope_over_the_undoped_band's": 0.98, "at_each_pair_of_k_points": [0.96, 0.97, 0.99, 0.98], "with_only_the_seven_nearest_put_down_to_the_array": 0.98, "with_the_array's_own_slowing": 0.96, "weight_kept_percent": 95, "on_the_dopant_percent": 1.4, "mostly_in_its_shell": "d", "on_the_replaced_atom_when_undoped_percent": 0.9}, "scattering_potential_for_electrons_eV_ang3": 75.0, "dopant's_own_levels": [{"shell": "d", "lies": "in the conduction band", "mean_eV": 2.76, "range_eV": [2.55, 2.9], "filled_percent": 0, "on_the_dopant_percent": 40}], "energies_looked_at_eV": [-1.2, 3.8]}, "no_result": {"HSE06": "It wasn't run in this cell."}, "agreement": "The methods agree on the number of free carriers. At the undoped lattice the gap widens in r²SCAN, TASK and LAK."}, "run_times": ["PBEsol relaxation of a doped cell in VASP, 6 runs (64 atoms): 185 to 484 s each on 8 vCPUs (AMD EPYC).", "r²SCAN relaxation of a doped cell in VASP (64 atoms): 609 s on 16 vCPUs (AMD EPYC).", "r²SCAN relaxation of a doped cell in VASP, 2 runs (64 to 128 atoms): 1,805 to 2,808 s each on 32 vCPUs (AMD EPYC).", "r²SCAN bands of the doped cell in VASP (128 atoms): 5,400 s on 32 vCPUs (AMD EPYC).", "r²SCAN bands of the undoped cell in VASP (128 atoms): 4,084 s on 32 vCPUs (AMD EPYC).", "TASK bands of the doped cell in VASP (128 atoms): 2,978 s on 32 vCPUs (AMD EPYC).", "TASK bands of the undoped cell in VASP (128 atoms): 3,160 s on 32 vCPUs (AMD EPYC).", "LAK bands of the doped cell in VASP (128 atoms): 4,217 s on 32 vCPUs (AMD EPYC).", "LAK bands of the undoped cell in VASP (128 atoms): 3,393 s on 32 vCPUs (AMD EPYC).", "r²SCAN stress of the doped cell in VASP (128 atoms): 2,704 s on 32 vCPUs (AMD EPYC).", "r²SCAN stress of the undoped cell in VASP (128 atoms): 2,832 s on 32 vCPUs (AMD EPYC)."]}